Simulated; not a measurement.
{"formula": "Ta4AlC3", "space_group": "P6_3/mmc", "property": "the optical frequencies, with the atoms that move in each", "method": {"name": "lattice dynamics at Γ, starting from the crystal as relaxed in B3LYP", "program": "our DFT code", "run_in": "B3LYP", "as_run": ["Our DFT code calculated the vibrations at Γ from displacements in B3LYP, for the relaxed crystal. No second code here has checked a metal's vibrations in a hybrid."], "in_general": "The harmonic frequencies at the zone centre of the primitive cell are calculated in the ground state's own method and magnetic order, for a metal or an insulator. They leave out the longitudinal shift, anharmonicity and the rest of the zone, so they can't show that a crystal is stable. Against 15 or more crystals' measurements, r²SCAN's and HSE06's highest frequency was typically 2 or 3% off, more if soft. Our DFT code gives the force constants, or VASP the forces on displaced atoms, from which our own scripts take them. The scripts impose the crystal's symmetry and the acoustic sum rule, and find the modes.", "caveats": ["Two forms have this group. This is β, with some Ta in trigonal prisms of C, and α is calculated apart."]}, "notes": ["Our DFT code calculated the vibrations at Γ from displacements in B3LYP, for the relaxed crystal. No second code here has checked a metal's vibrations in a hybrid."], "values": {"lowest_optical_vibration_at_Γ_in_cm⁻¹": 40, "highest_vibration_at_Γ_without_the_longitudinal_shift_in_cm⁻¹": 697}, "structure": {"cell": {"a": 3.111, "c": 24.723}, "sites": [["Ta", "4f", "1/3", "2/3", 0.0548], ["Ta", "4f", "1/3", "2/3", 0.6599], ["Al", "2c", "1/3", "2/3", 0.25], ["C", "2a", 0, 0, 0], ["C", "4e", 0, 0, 0.1106]], "relaxed_in": "B3LYP", "starting_structure": "a calculated one from the Materials Project"}, "notes_on_the_results": {"notes": ["Optical vibrations at Γ in cm⁻¹, each with the element that has the largest share of its kinetic energy: 40 (×2, 95% Ta), 41 (×2, 93% Ta), 59 (95% Ta), 66 (×2, 97% Ta), 86 (×2, 96% Ta), 97 (92% Ta), 97 (×2, 99% Ta), 110 (×2, 98% Ta), 114 (×2, 100% Ta), 129 (98% Ta), 162 (96% Ta), 178 (×2, 94% Al), 179 (×2, 94% Al), 179 (99% Ta), 198 (99% Ta), 209 (100% Ta), 332 (94% Al), 335 (93% Al), 522 (95% C), 523 (95% C), 536 (×2, 95% C), 539 (×2, 96% C), 602 (×2, 98% C), 603 (×2, 98% C), 614 (×2, 97% C), 616 (×2, 97% C), 635 (97% C), 636 (98% C), 696 (100% C), 697 (100% C).", "Each element's frequency in cm⁻¹, if one of its atoms moved in every primitive cell, all in step, with the other atoms held, as a root mean square over sites and directions: Ta 138, Al 235 and C 590. That leaves out the forces between an atom and its own copies, the nearest 3.1 Å away, so an atom that moved alone could be far faster. The root mean square of all the frequencies at Γ, with the three acoustic ones as zero, is 384 cm⁻¹."]}, "run_times": {"this_calculation": ["Our DFT code, B3LYP finite-difference Γ-point phonons with their ground state (16 atoms, 512 k-points): 29 min on 32 vCPUs (AMD EPYC).", "Our DFT code, r²SCAN single point with band energies (16 atoms, 338 k-points, bands at 116 k-points): 12 s on 16 vCPUs (AMD EPYC).", "Together these used 15 vCPU-hours."]}}